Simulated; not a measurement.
{"formula": "Ca3CeNp2N6", "space_group": "C2/m", "property": "electric field gradients and quadrupole couplings", "method": {"name": "r²SCAN", "program": "dft", "known_error": "In our tests on 74 crystals, none a known magnet or with a U, 83 quadrupole couplings lay typically 10% from the measured ones, but small ones can be far off, and in four salts with nearly degenerate d orbitals Fe's Mössbauer splittings were mostly 1.6 to 3 times too large."}, "notes": ["The gradients are for atoms at rest. Vzz is the tensor's principal value of largest size. A coupling is the size of eQVzz/h, for the isotope's tabulated quadrupole moment Q (Stone, IAEA, INDC(NDS)-0833, 2021). A site's number counts its element's sites in the structure's order.", "Spin–orbit coupling is left out, which can move the gradients at and beside Ce and Np. In our tests it moved some heavy elements' by next to nothing, and Bi's in Bi₂Se₃ by over half.", "The gradients are those of the magnetic state, whose order, uneven filling of the orbitals or slight distortion can give a site a gradient or an asymmetry that the structure's symmetry forbids. Where it makes a site's atoms differ, the largest is given. An NQR line leaves out the hyperfine field of that order, which would split it.", "The remaining notes are on the crystal's structure and ground state.", "A partly filled 5f shell has several states in r²SCAN, and a calculation can end in one that is up to 0.1 eV per atom above the lowest, with another gap and another ranking of the magnetic orders.", "The ground state's moments on neptunium are the spins alone, without the orbital moments that spin–orbit coupling brings. The real moments on neptunium, and their order, may be quite different, or they may vanish.", "r²SCAN puts the filled 5f levels of neptunium too high and the empty ones too low, so the real gap may be much wider than r²SCAN's.", "r²SCAN can choose the wrong magnetic order, or give one to a crystal that really has none."], "values": {"sites": {"Ca1": {"Vzz_1e21_V_per_m2": -1.26, "asymmetry": 0.34, "isotope": "43Ca", "quadrupole_coupling_size_MHz": 1.25, "highest_NQR_line_MHz": 0.264}, "Ca2": {"Vzz_1e21_V_per_m2": -1.14, "asymmetry": 0.28, "isotope": "43Ca", "quadrupole_coupling_size_MHz": 1.13, "highest_NQR_line_MHz": 0.239}, "Ce": {"Vzz_1e21_V_per_m2": null}, "Np": {"Vzz_1e21_V_per_m2": null}, "N1": {"Vzz_1e21_V_per_m2": 0.65, "asymmetry": 0.21, "Vzz_axis": "at 59° to its shortest bond (to Np)", "isotope": "14N", "quadrupole_coupling_size_MHz": 0.323, "highest_NQR_line_MHz": 0.26}, "N2": {"Vzz_1e21_V_per_m2": 0.8, "asymmetry": 0.29, "Vzz_axis": "at 58° to its shortest bond (to Np)", "isotope": "14N", "quadrupole_coupling_size_MHz": 0.395, "highest_NQR_line_MHz": 0.325}, "N3": {"Vzz_1e21_V_per_m2": 1.0, "asymmetry": 0.22, "Vzz_axis": "at 58° to its shortest bond (to Np)", "isotope": "14N", "quadrupole_coupling_size_MHz": 0.493, "highest_NQR_line_MHz": 0.397}}}, "structure": {"cell": {"a": 15.328, "b": 3.538, "c": 6.996, "beta": 102.46}, "sites": [["Ca", "2a", 0, 0, 0], ["Ca", "4i", 0.3331, 0, 0.6665], ["Ce", "2c", 0, 0, 0.5], ["Np", "4i", 0.3333, 0, 0.1659], ["N", "4i", 0.1626, 0, 0.6051], ["N", "4i", 0.173, 0, 0.0652], ["N", "4i", 0.4916, 0, 0.2626]], "relaxed_in": "r²SCAN", "starting_structure": "a calculated one from the Alexandria database"}, "ground_state": {"method": "r²SCAN", "program": "dft", "energy_above_hull_meV_per_atom": 7, "magnetic_order": "antiferromagnetic"}, "notes_on_the_results": {"notes": ["In 10²¹ V/m², Vzz comes out as +15.4 (asymmetry 0.08) at Ce and +34.5 (asymmetry 0.42) at Np. That isn't given as a value, since the f shell may be partly filled, and this calculation can't be relied on for which of its orbitals are filled.", "By Löwdin's projections, N1's p orbital along the axis of Vzz holds 1.37 electrons, and the two across it 1.38 each on average; N2's p orbital along the axis of Vzz holds 1.37 electrons, and the two across it 1.38 each on average; N3's p orbital along the axis of Vzz holds 1.36 electrons, and the two across it 1.39 each on average. These counts move charge from anions to cations, so they compare only between sites with like neighbours, and to about 0.03 electron. In our tests an imbalance of under 0.2 electron followed the gradient poorly.", "The remaining notes are on the crystal's structure and ground state.", "Against the structure on which the magnetic orders were first compared, the lowest one's relaxation shifts atoms by up to 0.04 Å."]}, "run_times": {"this_property": ["r²SCAN single point with electric field gradients (24 atoms, 144 k-points, spin-polarised): 11 min on 16 vCPUs (Intel Xeon).", "r²SCAN single point (24 atoms, 144 k-points, spin-polarised): 12 min on 16 vCPUs (Intel Xeon).", "Together these used 6.0 vCPU-hours."]}}